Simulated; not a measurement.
{"formula": "Ba8Rh2F", "space_group": "C2/m", "property": "relaxed structure and formation energy", "method": {"name": "r²SCAN+rVV10", "program": "dft", "known_error": "On layered crystals in our tests, it missed measured formation enthalpies by 0.08 eV per atom and volumes by 1.9% on average. Its competing phases and elements may have used any of our builds. Put on one zero, their energies agreed within 0.13 meV per atom in nine of ten, but about one magnetic run in fifty ended in another state."}, "notes": ["In our tests the cohesive energies of 22 transition metals missed by 0.4 eV per atom on average, and a compound carries its elements' errors in proportion.", "The states at the Fermi level are averaged over about 0.1 eV.", "A label such as Ba1 counts that element's sites, in the structure's order.", "The formation energy is relative to bcc Ba, fcc Rh and F₂ molecules."], "caution": "Some of these results are doubtful; see the notes after them.", "values": {"formation_energy_eV_per_atom": -0.655, "cohesive_energy_eV_per_atom": 3.41, "band_gap_eV": 0.0, "states_at_fermi_level_per_eV_per_atom": 0.67, "unenhanced_sommerfeld_coefficient_mJ_per_K2_per_mol_of_atoms": 1.57, "density_g_per_cm3": 4.45, "volume_Å3_per_atom": 44.9, "magnetic_order": "antiferromagnetic", "kind_of_order_is_decided_in_this_method": false, "net_moment_μB_per_formula_unit": 0.0, "dimensions_of_bonding": 2, "is_polar": false, "nearest_neighbours_Å": {"Ba–F": 2.57, "Ba–Rh": 2.89}, "neighbours": {"Ba1": "1 F at 2.57 Å and 1 Rh at 3.00 Å (F–Ba–Rh 87°)", "Ba2": "1 Rh at 2.89 Å", "Ba3": "2 Rh at 3.06 and 3.11 Å and 1 F at 3.32 Å", "Rh": "6 Ba at 2.89 to 3.11 Å [octahedron, angles 82 to 104°]", "F": "6 Ba (2 at 2.57 and 4 at 3.32 Å, the nearest two 180° apart)"}, "energy_above_hull_meV_per_atom": null}, "structure": {"cell": {"a": 14.641, "b": 9.223, "c": 7.344, "beta": 95}, "sites": [["Ba", "4i", 0.122, 0, 0.2742], ["Ba", "4i", 0.377, 0, 0.6993], ["Ba", "8j", 0.1359, 0.239, 0.821], ["Rh", "4i", 0.2631, 0, 0.0017], ["F", "2a", 0, 0, 0]], "relaxed_in": "r²SCAN+rVV10", "before_relaxation": {"source": "a calculated one from the Alexandria database", "space_group": "C2/m", "cell": {"a": 15.078, "b": 9.359, "c": 7.517, "beta": 94.49}, "sites": [["Ba", "4i", 0.1178, 0, 0.2685], ["Ba", "4i", 0.3799, 0, 0.7062], ["Ba", "8j", 0.1413, 0.2423, 0.8131], ["Rh", "4i", 0.2606, 0, 0.0006], ["F", "2a", 0, 0, 0]]}}, "notes_on_the_results": {"notes": ["A learned potential took the first steps in at least one of the crystal's relaxations, and DFT finished the one that gave this structure. No distortion of lower symmetry was looked for, except any that an order of spins or orbitals brings, so the crystal may be unstable against one.", "The energy above the hull has no value, since the competing phases weren't searched for spins that no one atom holds, which could lower them too. Nor were the elements, so the formation energy may be too low. The crystal's state without spin lies at least 80 meV per atom above the hull, by our list of measured and predicted phases in the same method, and perhaps much more.", "The strongest bonds, judged by their lengths, form layers, and the shortest contact between those is Ba–Ba at 4.51 Å.", "The magnetic order is undecided, since the lowest states are too close to rank with confidence. The spin density's absolute value adds up to 1.86 μB per formula unit, and the moments within atomic spheres, without their signs, to 0.15. Before it's relaxed, this state lies 4.4 meV per atom below the one without spin, and 4.2 on a finer k-mesh. Another pattern of the spins is too close in energy to rank, so the pattern is in doubt, and with it the bands near the Fermi level. DFT often gives a metal weak moments that the real one lacks, so this one's may not be real.", "The lowest ferrimagnetic state lies 0.2 meV per atom above this one, with the full k-points and before either is relaxed.", "The Ba–Ba contact of 4.51 Å isn't counted as a bond, but is at most 5% longer than the bonds in Ba metal, so the crystal's bonding may well be three-dimensional after all."]}, "run_times": {"relaxation_and_ground_state": ["The learned potential PET-MAD, first guess at the structure, which DFT may not use (11 atoms): 11 s on 4 vCPUs (AMD EPYC).", "r²SCAN+rVV10 single point, 2 runs (11 atoms, 24 k-points, spin-polarised): 81 to 90 s each on 4 vCPUs (Intel Xeon).", "r²SCAN+rVV10 single point, 9 runs (11 atoms, 72 k-points, light settings): from 7 s to 65 s (spin-polarised) on 16 vCPUs, summing to 5.9 min.", "r²SCAN+rVV10 relaxation, 4 runs (11 atoms): from 12 s (30 k-points, 5 steps) to 3.9 min (80 k-points, spin-polarised, 8 steps) on 16 vCPUs (AMD EPYC), summing to 4.8 min.", "r²SCAN+rVV10 single point, 24 runs: from 32 s (11 atoms, 48 k-points, light settings) to 19 min (11 atoms, 192 k-points, spin-polarised) on 4 vCPUs (Intel Xeon), summing to 2.2 h.", "r²SCAN+rVV10 single point, 3 runs (spin-polarised): from 3.8 min (22 atoms, 96 k-points) to 8.6 min (22 atoms, 256 k-points) on 16 vCPUs (Intel Xeon), summing to 20 min.", "r²SCAN+rVV10 relaxation (22 atoms, 96 k-points, spin-polarised, 6 steps): 2.6 min on 16 vCPUs (Intel Xeon).", "r²SCAN+rVV10 single point with band energies (22 atoms, 96 k-points, bands at 106 k-points, spin-polarised): 3.2 min on 16 vCPUs (Intel Xeon).", "Together these used 19 vCPU-hours."]}}